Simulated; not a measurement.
{"formula": "Ti4Ge3Si", "space_group": "P2_1/m", "property": "a calculation that gave no result", "of": {"calculation": "a search for hops in a learned potential", "settings": {"ion": "Ge", "by": "vacancy"}}, "method": {"name": "a search for hops in a learned potential, for the crystal as relaxed in r²SCAN", "program": "UPET 0.3.1, and the DFT code"}, "structure": {"cell": {"a": 5.078, "b": 3.701, "c": 13.306, "beta": 90.22}, "sites": [["Ti", "2e", 0.1244, 0.25, 0.3367], ["Ti", "2e", 0.1334, 0.25, 0.8349], ["Ti", "2e", 0.3629, 0.25, 0.5926], ["Ti", "2e", 0.3672, 0.25, 0.0892], ["Ge", "2e", 0.6518, 0.25, 0.7735], ["Ge", "2e", 0.8376, 0.25, 0.5248], ["Ge", "2e", 0.8414, 0.25, 0.0261], ["Si", "2e", 0.6491, 0.25, 0.2731]], "relaxed_in": "r²SCAN", "starting_structure": "an ordered model of a disordered alloy, made by putting other elements into a structure from the Materials Project or the Crystallography Open Database and relaxing it with the learned potential PET-OMat"}, "ground_state": {"method": "r²SCAN", "program": "dft", "energy_above_hull_meV_per_atom": 32, "magnetic_order": "none"}, "notes_on_the_results": {"notes": ["No barrier is given for Ge by vacancies in all three directions, since the search in the learned potential failed to reach the saddle of a hop that may decide the barrier, and a second search, in PET-OMat, gave no sound path either. So DFT had no sound path to calculate. The search ran in the learned potential PET-MAD, in a supercell of 64 atoms that repeats every 9.0 Å, with the crystal's lattice held. The vacancy and its saddles were then relaxed again in a cell of 256 atoms (16.7 Å), whose energies are given. The vacancy is lowest at Ge3. It is 0.16 eV higher at Ge2 and 0.45 eV higher at Ge1. Energies are counted from the vacancy's lowest form. The vacancy's lowest hops are one from Ge3 to Ge3, of 2.55 Å, with its saddle at 0.73 eV; one from Ge2 to Ge2, of 2.57 Å, at 1.02 eV; one from Ge3 to Ge1, of 3.49 Å in the ac plane, at 2.27 eV; one from Ge2 to Ge1, of 3.44 Å in the ac plane, at 2.33 eV; one from Ge3 to Ge3, of 3.99 Å, at 2.98 eV. Of 20 candidate hops, 8 were followed to a saddle. As the potential relaxes them, without DFT, the hops that it followed to a saddle cross the crystal in all three directions at 2.98 eV, which is at best an upper limit. That figure doesn't count as a value. Halfway along, and roughly relaxed by the potential in the smaller cell, one hop whose saddle wasn't reached lies at 3.78 eV. The search broke down there, so that is no result. Its band had its highest image at 6.58 eV when given up, which is no result either. The search was then repeated with PET-OMat as the potential. As the potential relaxes them, without DFT, the hops that it followed to a saddle cross the crystal in all three directions at 3.10 eV, which fails a check and may be far off. That figure doesn't count as a value. Every barrier, place, length and energy here, but the perfect crystal's, comes from structures that the learned potential relaxed and DFT didn't. Fixed settings of the search for hops, unless a run says otherwise: BFGS relaxes the defect's forms to 0.015 eV/Å or for 150 steps, whichever comes first. A band starts with 5 to 9 images between its ends, and has springs of 1 eV/Å² and the improved tangent. FIRE moves it to 0.3 eV/Å or for 25 steps, and then, with its top image climbing and looser limits for the others, to 0.04 eV/Å or for 80 steps. A band that passes a resting place is split there. A top image that hasn't settled is then moved on its own, by BFGS. A hop is given up if its ends relax to other places, if over 0.12 eV/Å is left on its top image, or if an atom jumps over 2.2 Å between images. In a larger cell BFGS relaxes each form and saddle to 0.01 eV/Å or for 110 steps, with a saddle kept from moving along its band. Any band still running 120 minutes into the search is stopped, and so is any relaxation at 180 minutes. In the supercell the potential has 0.71 eV for the saddle that limits its own easiest path, and on the same structures, with no atom moved, a second potential, PET-OMat, has 0.65 eV."]}, "run_times": {"this_calculation": ["The learned potential PET-MAD, relaxations and nudged elastic bands for a vacancy's hops (63 atoms, at least 8 paths, minima and saddles relaxed again with 255 atoms): 9.3 min on 16 vCPUs (Intel Xeon).", "The learned potential PET-OMat, relaxations and nudged elastic bands for a vacancy's hops (63 atoms, at least 9 paths, minima and saddles relaxed again with 255 atoms): 20 min on 16 vCPUs (AMD EPYC).", "Together these used 7.7 vCPU-hours."]}}